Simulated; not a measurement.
{"formula": "(NH4)2CrF5·6H2O", "space_group": "P-3c1", "property": "relaxed structure and formation energy", "method": {"name": "r²SCAN+U+rVV10 (U = 1 eV on Cr)", "program": "dft", "known_error": "On molecular and organic crystals with hydrogen in our tests, none with a Hubbard U, it put 14 formation energies 0.1 eV per atom below their measured enthalpies, and made volumes 5% too small, on average. Its competing phases and elements may have used any of our builds. Put on one zero, their energies agreed within 0.13 meV per atom in nine of ten, but about one magnetic run in fifty ended in another state."}, "notes": ["The hull is built from a list of measured and predicted phases of these elements, in the same method. Most of those were relaxed by a learned potential and then loosely by DFT, which in a few left the potential's cell as it was.", "The energies of the metals with a U, and of O₂, F₂ and Cl₂, each have a shift that is fitted to measured formation enthalpies.", "In our tests on fluorides of Cr and Co, the method favoured the metal's higher valence by about 0.2 eV per metal atom, which bears on the energy above the hull.", "The formation energy leaves out zero-point energy, which matters with so much hydrogen, and in our tests those of compounds rich in N–H bonds lay 0.06 to 0.19 eV per atom below their measured enthalpies.", "A label such as H1 counts that element's sites, in the structure's order.", "In our tests on oxides, the gap in r²SCAN with a U missed measured ones by 0.5 eV on average, and was about as often too wide as too narrow.", "r²SCAN+U+rVV10 can choose the wrong magnetic order, or give one to a crystal that really has none."], "caution": "Some of these results are doubtful; see the notes after them.", "values": {"formation_energy_eV_per_atom": -1.284, "energy_above_hull_meV_per_atom": 4, "band_gap_eV": 4.29, "gap_is_direct": true, "least_direct_gap_eV": 4.29, "density_g_per_cm3": 1.81, "volume_Å3_per_atom": 7.85, "magnetic_order": "ferromagnetic", "kind_of_order_is_decided_in_this_method": false, "net_moment_μB_per_formula_unit": 3.0, "dimensions_of_bonding": 0, "is_polar": false, "nearest_neighbours_Å": {"H–O": 1.0, "N–H": 1.03, "H–F": 1.51, "Cr–O": 1.99}, "neighbours": {"N": "4 H (1 at 1.03 and 3 at 1.04 Å)", "H1 and H4": "1 N at 1.03 to 1.04 Å, facing 1 F at 1.68 to 1.69 Å (N–H···F 176 to 180°)", "H2 and H3": "1 O at 1.00 to 1.01 Å, facing 1 F at 1.51 to 1.53 Å (O–H···F 173 to 174°)", "Cr": "6 O at 1.99 Å [CrO₆ octahedron]", "O": "2 H at 1.00 and 1.01 Å (106° apart) and 1 Cr at 1.99 Å", "F1": "3 H at 1.53 Å", "F2": "2 H at 1.51 Å (144° apart)"}, "lowest_mixture_of_other_formulas": [{"formula": "H2O", "space_group": "R-3", "share_of_atoms": 0.529, "formation_energy_eV_per_atom": -1.085, "structure_is_from": "the Materials Project"}, {"formula": "(NH4)2CrF5", "space_group": "P2_1/c", "share_of_atoms": 0.471, "formation_energy_eV_per_atom": -1.518, "structure_is_by_analogy": true}], "energy_above_that_mixture_meV_per_atom": 4}, "measured": ["The calculation began from the structure of COD 1527774 (Massa, Zeitschrift für anorganische und allgemeine Chemie 436, 29, 1977).", "Measured on (NH4)2CrF5(H2O)6 (C2/c): density 1.7 g/cm³ (single crystal)."], "structure": {"cell": {"a": 6.799, "c": 13.342}, "sites": [["N", "4d", "1/3", "2/3", 0.1744], ["H", "4d", "1/3", "2/3", 0.0971], ["H", "12g", 0.115, 0.2564, 0.3452], ["H", "12g", 0.176, 0.4189, 0.9389], ["H", "12g", 0.2059, 0.5109, 0.2003], ["Cr", "2b", 0, 0, 0], ["O", "12g", 0.0744, 0.2631, 0.9116], ["F", "4d", "1/3", "2/3", 0.4701], ["F", "6f", 0.2683, 0, 0.25]], "relaxed_in": "r²SCAN+U+rVV10 (U = 1 eV on Cr)", "before_relaxation": {"source": "a measured one from the Crystallography Open Database", "space_group": "C2/c", "cell": {"a": 11.997, "b": 6.928, "c": 13.574, "beta": 90}, "sites": [["N", "8f", 0.1664, 0.4996, 0.1736], ["H", "8f", 0.0568, 0.2025, 0.8649], ["H", "8f", 0.0736, 0.1808, 0.3626], ["H", "8f", 0.079, 0.2837, 0.4343], ["H", "8f", 0.1024, 0.2589, 0.9353], ["H", "8f", 0.1155, 0.4352, 0.6971], ["H", "8f", 0.1278, 0.0223, 0.135], ["H", "8f", 0.1558, 0.3855, 0.1987], ["H", "8f", 0.1662, 0.4991, 0.1107], ["H", "8f", 0.181, 0.0085, 0.5628], ["H", "8f", 0.2211, 0.4696, 0.6905], ["Cr", "4a", 0, 0, 0], ["O", "8f", 0.049, 0.2124, 0.4143], ["O", "8f", 0.0816, 0.18, 0.9146], ["O", "8f", 0.1309, 0.0328, 0.5856], ["F", "4e", 0, 0.7205, 0.25], ["F", "8f", 0.1398, 0.1397, 0.2499], ["F", "8f", 0.1667, 0.5, 0.4723]]}}, "notes_on_the_results": {"notes": ["DFT reaches this structure both by itself and after a learned potential has taken the relaxation's first steps. No distortion of lower symmetry was looked for, except any that an order of spins or orbitals brings, so the crystal may be unstable against one.", "Another state ties with parallel spins, which are shown by convention.", "The lowest orders that were compared lie within 1 meV per magnetic atom of each other, so in this method the crystal would order only below about 10 K, if at all, unless other pairs of spins couple more strongly.", "Its volume ends 5% smaller than in the measured structure from which it began. The calculation leaves out thermal and zero-point expansion.", "The crystal's relaxation began in space group C2/c with 68 atoms in the primitive cell, and ended within 0.03 Å of the higher symmetry of space group P-3c1.", "The strongest bonds, judged by their lengths, form separate CrO₆H₁₂ and NH₄ groups and single F atoms, and the shortest contact between those is H–F at 1.51 Å. Between atoms other than H it is O–F at 2.52 Å.", "The formation energy is relative to N₂ molecules, H₂ molecules, Cr's fitted energy, O₂'s fitted energy and F₂'s fitted energy.", "No other structure of this formula was found to lie lower.", "The relaxed crystal is itself among the listed phases, one from the Materials Project, and the Materials Project or the COD lists a sample in that entry's space group, which needn't be the relaxed crystal's.", "The magnetic order is undecided, since the lowest states are too close to rank with confidence.", "Occupations of the d shells' natural orbitals, out of 1 for each spin, with U = 1 eV on Cr: Cr, majority 0.98 × 3, 0.29 × 2 and minority 0.23 × 2, 0.07 × 2, 0.04.", "The band gap is direct, at M. Both edges of the gap belong to the majority spin. The valence bands are as high at Γ, to within 0.01 eV."]}, "run_times": {"relaxation_and_ground_state": ["The learned potential PET-OMat, first guess at the structure, which DFT may not use (68 atoms): 13 s on 4 vCPUs (Intel Xeon).", "r²SCAN+U+rVV10 single point, 11 runs: from 11 s (68 atoms, 16 k-points, spin-polarised, light settings) to 24 s (136 atoms, 8 k-points, spin-polarised, light settings) on 16 vCPUs (AMD EPYC), summing to 3.0 min.", "r²SCAN+U+rVV10 relaxation, 7 runs (spin-polarised): from 21 s (68 atoms, 16 k-points, 6 steps) to 81 s (136 atoms, 48 k-points, 2 steps) on 16 vCPUs (AMD EPYC), summing to 5.8 min.", "r²SCAN+U+rVV10 single point with band energies, 3 runs (68 atoms, 96 k-points, spin-polarised): from 44 s (bands at 15 k-points) to 60 s (bands at 43 k-points) on 16 vCPUs (AMD EPYC), summing to 2.6 min.", "Together these used 3.1 vCPU-hours."]}}